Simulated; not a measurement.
{"formula": "Ba3Ga2As4", "space_group": "C2/c", "property": "spin–orbit splittings at the band edges", "method": {"name": "r²SCAN with spin–orbit coupling", "program": "dft", "known_error": "In our tests on 11 semiconductors with no atom heavier than tellurium, r²SCAN's split-off energies were typically 5% under the measured ones (in Carrier and Wei, arXiv:cond-mat/0403409), while its gaps are usually too narrow, and its spin splittings have had only one test against measurement (Sakano et al., arXiv:1205.3005)."}, "notes": ["The bands, and so the gap, were made self-consistent with spin–orbit coupling, with no atom moved.", "The crystal has an inversion, which with time reversal keeps every level twofold, so no band's spins are split.", "Coordinates of k are in the reciprocal axes of the conventional cell.", "The remaining notes are on the crystal's structure and ground state.", "The gap in r²SCAN+rVV10 is typically 20 to 30% too narrow, by our tests."], "caution": "Some of these results are doubtful; see the notes after them.", "structure": {"cell": {"a": 13.88, "b": 10.774, "c": 7.183, "beta": 94.09}, "sites": [["Ba", "4e", 0, 0.1028, 0.25], ["Ba", "8f", 0.131, 0.3743, 0.5767], ["Ga", "8f", 0.203, 0.1206, 0.9343], ["As", "8f", 0.1205, 0.3174, 0.0319], ["As", "8f", 0.1628, 0.0771, 0.596]], "relaxed_in": "r²SCAN+rVV10", "starting_structure": "a guess, made by putting other elements into another crystal's structure, and relaxing or resizing it with learned potentials"}, "values": {"r²SCAN_gap_without_the_coupling_eV": 1.16, "r²SCAN_gap_with_the_coupling_eV": 1.12, "valence_top_at": "Γ", "conduction_bottom_at": "near k = (0.52, 0, 0.02)", "valence_spin_splitting_meV": 0, "valence_spin_splitting_coefficient_α_eV_Å": 0, "conduction_spin_splitting_meV": 0, "conduction_spin_splitting_coefficient_α_eV_Å": 0}, "ground_state": {"method": "r²SCAN+rVV10", "program": "dft", "energy_above_hull_meV_per_atom": 12, "magnetic_order": "none"}, "notes_on_the_results": {"notes": ["Without the coupling, the valence edge at Γ has three levels within 382 meV. With it, the second pair of levels there lies 285 meV lower than the first, and the third 529 meV lower. The closest fit to one threefold level has a split-off energy of 294 meV. That doesn't count as a value, since levels so far apart may be unrelated, and fit by chance.", "Without the coupling, the conduction edge isn't a threefold level that lies clear of the other bands, so it gets no split-off energy."]}, "run_times": {"this_property": ["r²SCAN single point (18 atoms, 24 k-points): 15 s on 4 vCPUs (AMD EPYC).", "r²SCAN single point (18 atoms, 80 k-points): 15 s on 16 vCPUs (AMD EPYC).", "r²SCAN single point with band energies, 2 runs (18 atoms, 24 k-points): 16 s (bands at 27 k-points) and 19 s (bands at 50 k-points) on 16 vCPUs (AMD EPYC).", "r²SCAN+SOC single point with band energies (18 atoms, 24 k-points, with a search for the band edges over many further k-points): 29 s on 16 vCPUs (AMD EPYC).", "Together these used 22 vCPU-minutes."]}}